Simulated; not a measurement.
{"formula": "YFeRuGe2", "space_group": "I-4m2", "property": "magnetic moments under pressure", "method": {"name": "r²SCAN, from cells of slightly less and more volume with the shape and atoms relaxed, at 0 K", "program": "dft", "known_error": "In our tests of r²SCAN on three strongly magnetic metals, the net moment's fall with pressure was within 12% of the measured one in two of them, but three times too small in YFe₂, and in 29 crystals whose d ln m/d ln V was 1 or more, another meta-GGA found no magnetic order in half, and typically differed by a factor of two in the rest."}, "notes": ["The remaining notes are on the crystal's structure and ground state.", "r²SCAN puts the magnetic metals Cr, Fe and Co too low in energy beside many of their compounds, so one that has been made can seem unstable, most of all where that element is among its competing phases.", "r²SCAN can give a metal moments that are too large, or that the real one lacks, and can choose the wrong order."], "structure": {"cell": {"a": 3.985, "c": 10.737}, "sites": [["Y", "2a", 0, 0, 0], ["Fe", "2c", 0, 0.5, 0.25], ["Ru", "2d", 0, 0.5, 0.75], ["Ge", "4e", 0, 0, 0.3823]], "relaxed_in": "r²SCAN", "starting_structure": "a calculated one from the Open Quantum Materials Database"}, "values": {"log_moment_slope_with_log_volume": 0.65, "hydrostatic_bulk_modulus_GPa": 134}, "ground_state": {"method": "r²SCAN", "program": "dft", "energy_above_hull_meV_per_atom": 24, "magnetic_order": "antiferromagnetic"}, "notes_on_the_results": {"notes": ["With 2% less and more volume (steps of 0.02 in ln V), and the shape and atoms relaxed, in the same magnetic order, the pressure changes by +2.80 and −2.55 GPa, which is a bulk modulus of 134 GPa. Each 1% of volume changes a by 0.34% and c by 0.33%.", "The integral of the spin density's size, which is 0.67 μB per atom, changes by −1.33% when squeezed and by +1.26% when stretched, so d ln m/d ln V is 0.65."]}, "run_times": {"this_property": ["r²SCAN relaxation in a fixed cell, 7 runs (10 atoms, 540 k-points, spin-polarised): from 35 s (1 step) to 49 s (4 steps) on 16 vCPUs, summing to 5.0 min."]}}